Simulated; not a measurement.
{"series": "Adatoms on bare InP(110)", "what_changes": "the adatom", "about": "These values are gathered from the members' own records, and the series may have further members that aren't given here. A pair of members is compared in the methods that have both. The methods disagree on it if two put it in opposite orders, each by more than any stated margin, and it's otherwise too close to tell if one is within that margin. Signs are counted likewise. A percentage is null where the mean size is within the margin. Agreement between methods doesn't show that they're right.", "quantities": [{"quantity": "barrier for hopping, in the easiest direction, in eV", "methods_and_checks": ["Plane-wave PAW in the DFT code. Sites and paths were searched on a learned potential that was corrected to each member's first method, and were converged in every semilocal one, while any hybrid's values are single points. A barrier for hopping is the highest saddle on the lowest route that was found from the adatom's lowest site to a copy of it, less that site's energy. On flat faces, mostly of metals, r²SCAN+rVV10's barriers have a median error of 26% against 87 measurements, which misses our mark of 20%. Only 9 of them weren't on metals."], "members": [{"member": "H", "r²SCAN+rVV10": 1.313, "rev-vdW-DF2": 1.285, "PBEsol": 1.202, "HSE06": 1.353}, {"member": "F", "note": "Its own record lists a doubt.", "r²SCAN+rVV10": 0.326, "rev-vdW-DF2": 0.206, "PBEsol": 0.245, "HSE06": 0.572}, {"member": "Mg", "note": "Its own record lists a doubt, and the adatom is only metastable on the surface. A rearranged structure has an adsorption energy of -2.42 eV in r²SCAN+rVV10.", "r²SCAN+rVV10": 0.758, "rev-vdW-DF2": 0.675, "PBEsol": 0.711, "HSE06": 0.779}, {"member": "Si", "note": "Its own record lists a doubt, and the adatom is only metastable on the surface.", "r²SCAN+rVV10": 0.442, "rev-vdW-DF2": 0.445, "PBEsol": 0.698, "HSE06": 0.452}, {"member": "P", "r²SCAN+rVV10": 0.639, "rev-vdW-DF2": 0.524, "PBEsol": 0.544, "HSE06": 0.742}, {"member": "Cl", "note": "Its own record lists a doubt.", "r²SCAN+rVV10": 0.35, "rev-vdW-DF2": 0.237, "PBEsol": 0.283, "HSE06": 0.474}, {"member": "Ti", "note": "Its own record lists a doubt, and the adatom is only metastable on the surface. A rearranged structure has an adsorption energy of -4.32 eV in r²SCAN+rVV10.", "r²SCAN+rVV10": 0.887, "rev-vdW-DF2": 1.393, "PBEsol": 1.197, "HSE06": 0.528}, {"member": "Ni", "note": "Its own record lists a doubt, and the adatom is only metastable on the surface.", "r²SCAN+rVV10": 0.563, "rev-vdW-DF2": 0.447, "PBEsol": 0.56, "HSE06": 0.555}, {"member": "Zn", "note": "Its own record lists a doubt, and the adatom is only metastable on the surface. A rearranged structure has an adsorption energy of -1.52 eV in r²SCAN+rVV10.", "r²SCAN+rVV10": 0.524, "rev-vdW-DF2": 0.409, "PBEsol": 0.457, "HSE06": 0.52}, {"member": "Ga", "r²SCAN+rVV10": 0.169, "rev-vdW-DF2": 0.164, "PBEsol": 0.332, "HSE06": 0.122}, {"member": "Ge", "note": "Its own record lists a doubt.", "r²SCAN+rVV10": 0.36, "rev-vdW-DF2": 0.374, "PBEsol": 0.497, "HSE06": 0.335}, {"member": "Ag", "r²SCAN+rVV10": 0.266, "rev-vdW-DF2": 0.184, "PBEsol": 0.232, "HSE06": 0.278}, {"member": "In", "r²SCAN+rVV10": 0.189, "rev-vdW-DF2": 0.168, "PBEsol": 0.248, "HSE06": 0.179}, {"member": "Sb", "note": "Its own record lists a doubt.", "r²SCAN+rVV10": 0.435, "rev-vdW-DF2": 0.283, "PBEsol": 0.233, "HSE06": 0.406}, {"member": "Au", "note": "Its own record lists a doubt.", "r²SCAN+rVV10": 0.194, "rev-vdW-DF2": 0.118, "PBEsol": 0.078, "HSE06": 0.21}, {"member": "Pb", "r²SCAN+rVV10": 0.423, "rev-vdW-DF2": 0.412, "PBEsol": 0.47, "HSE06": 0.411}, {"member": "Bi", "note": "Its own record lists a doubt.", "r²SCAN+rVV10": 0.386, "rev-vdW-DF2": 0.263, "PBEsol": 0.226, "HSE06": 0.349}], "agreement": {"margin": 0.02, "all methods": {"on_each_member's_sign": {"agree": 17, "disagree": 0}, "on_each_pair's_order": {"agree": 88, "disagree": 33, "too_close_to_tell": 15}}, "rev-vdW-DF2 against r²SCAN+rVV10": {"on_each_member's_sign": {"agree": 17, "disagree": 0}, "on_each_pair's_order": {"agree": 120, "disagree": 5, "too_close_to_tell": 11}, "mean_difference": -0.0375, "mean_absolute_difference_as_percent_of_the_mean_size": 20.5, "mean_absolute_difference_in_changes_between_members_as_percent_of_their_mean_size": 40.0}, "PBEsol against r²SCAN+rVV10": {"on_each_member's_sign": {"agree": 17, "disagree": 0}, "on_each_pair's_order": {"agree": 101, "disagree": 16, "too_close_to_tell": 19}, "mean_difference": -0.000647, "mean_absolute_difference_as_percent_of_the_mean_size": 23.8, "mean_absolute_difference_in_changes_between_members_as_percent_of_their_mean_size": 52.9}, "HSE06 against r²SCAN+rVV10": {"on_each_member's_sign": {"agree": 17, "disagree": 0}, "on_each_pair's_order": {"agree": 112, "disagree": 15, "too_close_to_tell": 9}, "mean_difference": 0.00241, "mean_absolute_difference_as_percent_of_the_mean_size": 13.4, "mean_absolute_difference_in_changes_between_members_as_percent_of_their_mean_size": 36.0}}}, {"quantity": "barrier for hopping, in any other direction, in eV", "methods_and_checks": ["Plane-wave PAW in the DFT code. Sites and paths were searched on a learned potential that was corrected to each member's first method, and were converged in every semilocal one, while any hybrid's values are single points. A barrier for hopping is the highest saddle on the lowest route that was found from the adatom's lowest site to a copy of it, less that site's energy. On flat faces, mostly of metals, r²SCAN+rVV10's barriers have a median error of 26% against 87 measurements, which misses our mark of 20%. Only 9 of them weren't on metals."], "members": [{"member": "H", "r²SCAN+rVV10": 1.467, "rev-vdW-DF2": 1.315, "PBEsol": 1.297, "HSE06": 1.608}, {"member": "O", "r²SCAN+rVV10": 2.22, "rev-vdW-DF2": 1.907, "PBEsol": 1.867, "HSE06": 2.487}, {"member": "F", "note": "Its own record lists a doubt.", "r²SCAN+rVV10": 1.006, "rev-vdW-DF2": 0.767, "PBEsol": 0.672, "HSE06": 0.966}, {"member": "Na", "r²SCAN+rVV10": 0.627, "rev-vdW-DF2": 0.581, "PBEsol": 0.591, "HSE06": 0.601}, {"member": "Mg", "note": "Its own record lists a doubt, and the adatom is only metastable on the surface. A rearranged structure has an adsorption energy of -2.42 eV in r²SCAN+rVV10.", "r²SCAN+rVV10": 1.271, "rev-vdW-DF2": 1.111, "PBEsol": 1.166, "HSE06": 1.22}, {"member": "Si", "note": "Its own record lists a doubt, and the adatom is only metastable on the surface.", "r²SCAN+rVV10": 0.786, "rev-vdW-DF2": 0.628, "PBEsol": 0.811, "HSE06": 0.779}, {"member": "P", "r²SCAN+rVV10": 0.934, "rev-vdW-DF2": 0.867, "PBEsol": 0.86, "HSE06": 0.94}, {"member": "S", "note": "Its own record lists a doubt.", "r²SCAN+rVV10": 0.958, "rev-vdW-DF2": 0.826, "PBEsol": 0.801, "HSE06": 1.081}, {"member": "Cl", "note": "Its own record lists a doubt.", "r²SCAN+rVV10": 0.993, "rev-vdW-DF2": 0.825, "PBEsol": 0.712, "HSE06": 0.922}, {"member": "Ti", "note": "Its own record lists a doubt, and the adatom is only metastable on the surface. A rearranged structure has an adsorption energy of -4.32 eV in r²SCAN+rVV10.", "r²SCAN+rVV10": 1.827, "rev-vdW-DF2": 2.387, "PBEsol": 2.34, "HSE06": 1.354}, {"member": "Ni", "note": "Its own record lists a doubt, and the adatom is only metastable on the surface.", "r²SCAN+rVV10": 1.486, "rev-vdW-DF2": 1.333, "PBEsol": 1.653, "HSE06": 1.067}, {"member": "Zn", "note": "Its own record lists a doubt, and the adatom is only metastable on the surface. A rearranged structure has an adsorption energy of -1.52 eV in r²SCAN+rVV10.", "r²SCAN+rVV10": 0.926, "rev-vdW-DF2": 0.618, "PBEsol": 0.799, "HSE06": 0.675}, {"member": "Ga", "r²SCAN+rVV10": 0.424, "rev-vdW-DF2": 0.42, "PBEsol": 0.564, "HSE06": 0.324}, {"member": "Ge", "note": "Its own record lists a doubt.", "r²SCAN+rVV10": 0.688, "rev-vdW-DF2": 0.677, "PBEsol": 0.702, "HSE06": 0.66}, {"member": "Ag", "r²SCAN+rVV10": 0.902, "rev-vdW-DF2": 0.799, "PBEsol": 0.843, "HSE06": 0.717}, {"member": "In", "r²SCAN+rVV10": 0.537, "rev-vdW-DF2": 0.498, "PBEsol": 0.566, "HSE06": 0.448}, {"member": "Sb", "note": "Its own record lists a doubt.", "r²SCAN+rVV10": 1.05, "rev-vdW-DF2": 1.03, "PBEsol": 0.947, "HSE06": 0.985}, {"member": "Au", "note": "Its own record lists a doubt.", "r²SCAN+rVV10": 0.954, "rev-vdW-DF2": 0.87, "PBEsol": 0.831, "HSE06": 0.792}, {"member": "Pb", "r²SCAN+rVV10": 0.956, "rev-vdW-DF2": 0.969, "PBEsol": 0.946, "HSE06": 0.895}, {"member": "Bi", "note": "Its own record lists a doubt.", "r²SCAN+rVV10": 1.074, "rev-vdW-DF2": 1.047, "PBEsol": 0.965, "HSE06": 0.998}], "agreement": {"margin": 0.02, "all methods": {"on_each_member's_sign": {"agree": 20, "disagree": 0}, "on_each_pair's_order": {"agree": 143, "disagree": 32, "too_close_to_tell": 15}}, "rev-vdW-DF2 against r²SCAN+rVV10": {"on_each_member's_sign": {"agree": 20, "disagree": 0}, "on_each_pair's_order": {"agree": 167, "disagree": 13, "too_close_to_tell": 10}, "mean_difference": -0.0806, "mean_absolute_difference_as_percent_of_the_mean_size": 13.1, "mean_absolute_difference_in_changes_between_members_as_percent_of_their_mean_size": 36.5}, "PBEsol against r²SCAN+rVV10": {"on_each_member's_sign": {"agree": 20, "disagree": 0}, "on_each_pair's_order": {"agree": 153, "disagree": 19, "too_close_to_tell": 18}, "mean_difference": -0.0577, "mean_absolute_difference_as_percent_of_the_mean_size": 13.9, "mean_absolute_difference_in_changes_between_members_as_percent_of_their_mean_size": 44.1}, "HSE06 against r²SCAN+rVV10": {"on_each_member's_sign": {"agree": 20, "disagree": 0}, "on_each_pair's_order": {"agree": 167, "disagree": 10, "too_close_to_tell": 13}, "mean_difference": -0.0784, "mean_absolute_difference_as_percent_of_the_mean_size": 12.5, "mean_absolute_difference_in_changes_between_members_as_percent_of_their_mean_size": 39.8}}}, {"quantity": "adsorption energy, in eV", "methods_and_checks": ["Plane-wave PAW in the DFT code. Sites and paths were searched on a learned potential that was corrected to each member's first method, and were converged in every semilocal one, while any hybrid's values are single points. An adsorption energy is from the clean slab and the free atom, and is negative where the atom binds. Against 26 measured adsorption energies of metal atoms, nearly all on metals, r²SCAN+rVV10's median error is 26% (0.53 eV; always guessing the measured median gives 15%), and it binds too strongly in 21. That misses our mark of 10%."], "members": [{"member": "H", "r²SCAN+rVV10": -2.079, "rev-vdW-DF2": -2.165, "PBEsol": -2.05, "HSE06+D3(BJ)": -1.988}, {"member": "B", "note": "Its own record lists a doubt, and the adatom is only metastable on the surface. A rearranged structure has an adsorption energy of -4.63 eV in r²SCAN+rVV10.", "r²SCAN+rVV10": -3.082, "rev-vdW-DF2": -3.228, "PBEsol": -3.623, "HSE06+D3(BJ)": -3.038}, {"member": "C", "note": "Its own record lists a doubt, and the adatom is only metastable on the surface. A rearranged structure has an adsorption energy of -4.64 eV in r²SCAN+rVV10.", "r²SCAN+rVV10": -3.978, "rev-vdW-DF2": -4.33, "PBEsol": -5.046, "HSE06+D3(BJ)": -3.938}, {"member": "N", "note": "Its own record lists a doubt, and the adatom is only metastable on the surface. A rearranged structure has an adsorption energy of -3.27 eV in r²SCAN+rVV10.", "r²SCAN+rVV10": -2.916, "rev-vdW-DF2": -3.322, "PBEsol": -3.629, "HSE06+D3(BJ)": -2.845}, {"member": "O", "r²SCAN+rVV10": -4.541, "rev-vdW-DF2": -4.888, "PBEsol": -5.166, "HSE06+D3(BJ)": -4.324}, {"member": "F", "note": "Its own record lists a doubt.", "r²SCAN+rVV10": -3.367, "rev-vdW-DF2": -3.504, "PBEsol": -3.565, "HSE06+D3(BJ)": -3.117}, {"member": "Na", "r²SCAN+rVV10": -1.772, "rev-vdW-DF2": -1.545, "PBEsol": -1.584, "HSE06+D3(BJ)": -1.752}, {"member": "Mg", "note": "Its own record lists a doubt, and the adatom is only metastable on the surface. A rearranged structure has an adsorption energy of -2.42 eV in r²SCAN+rVV10.", "r²SCAN+rVV10": -1.819, "rev-vdW-DF2": -1.489, "PBEsol": -1.682, "HSE06+D3(BJ)": -1.758}, {"member": "Si", "note": "Its own record lists a doubt, and the adatom is only metastable on the surface.", "r²SCAN+rVV10": -2.852, "rev-vdW-DF2": -2.887, "PBEsol": -3.239, "HSE06+D3(BJ)": -2.902}, {"member": "P", "r²SCAN+rVV10": -2.334, "rev-vdW-DF2": -2.432, "PBEsol": -2.642, "HSE06+D3(BJ)": -2.369}, {"member": "S", "note": "Its own record lists a doubt.", "r²SCAN+rVV10": -3.259, "rev-vdW-DF2": -3.354, "PBEsol": -3.507, "HSE06+D3(BJ)": -3.234}, {"member": "Cl", "note": "Its own record lists a doubt.", "r²SCAN+rVV10": -2.532, "rev-vdW-DF2": -2.435, "PBEsol": -2.49, "HSE06+D3(BJ)": -2.46}, {"member": "Ti", "note": "Its own record lists a doubt, and the adatom is only metastable on the surface. A rearranged structure has an adsorption energy of -4.32 eV in r²SCAN+rVV10.", "r²SCAN+rVV10": -3.999, "rev-vdW-DF2": -4.808, "PBEsol": -4.909, "HSE06+D3(BJ)": -3.608}, {"member": "V", "note": "Its own record lists a doubt, and the adatom is only metastable on the surface. A rearranged structure has an adsorption energy of -3.90 eV in r²SCAN+rVV10.", "r²SCAN+rVV10": -3.26, "rev-vdW-DF2": -3.488, "PBEsol": -3.768, "HSE06+D3(BJ)": -3.056}, {"member": "Cr", "note": "Its own record lists a doubt, and the adatom is only metastable on the surface. A rearranged structure has an adsorption energy of -2.68 eV in r²SCAN+rVV10.", "r²SCAN+rVV10": -2.269, "rev-vdW-DF2": -2.405, "PBEsol": -2.671, "HSE06+D3(BJ)": -2.127}, {"member": "Mn", "note": "Its own record lists a doubt, and the adatom is only metastable on the surface. A rearranged structure has an adsorption energy of -3.03 eV in r²SCAN+rVV10.", "r²SCAN+rVV10": -2.5, "rev-vdW-DF2": -2.366, "PBEsol": -2.792, "HSE06+D3(BJ)": -2.215}, {"member": "Fe", "note": "Its own record lists a doubt, and the adatom is only metastable on the surface. A rearranged structure has an adsorption energy of -3.67 eV in r²SCAN+rVV10.", "r²SCAN+rVV10": -2.749, "rev-vdW-DF2": -2.977, "PBEsol": -3.571, "HSE06+D3(BJ)": -2.009}, {"member": "Co", "note": "Its own record lists a doubt, and the adatom is only metastable on the surface. A rearranged structure has an adsorption energy of -3.54 eV in r²SCAN+rVV10.", "r²SCAN+rVV10": -2.92, "rev-vdW-DF2": -3.102, "PBEsol": -3.782, "HSE06+D3(BJ)": -2.125}, {"member": "Ni", "note": "Its own record lists a doubt, and the adatom is only metastable on the surface.", "r²SCAN+rVV10": -3.685, "rev-vdW-DF2": -3.911, "PBEsol": -4.613, "HSE06+D3(BJ)": -2.76}, {"member": "Cu", "note": "Its own record lists a doubt, and the adatom is only metastable on the surface. A rearranged structure has an adsorption energy of -2.94 eV in r²SCAN+rVV10.", "r²SCAN+rVV10": -2.617, "rev-vdW-DF2": -2.22, "PBEsol": -2.638, "HSE06+D3(BJ)": -2.173}, {"member": "Zn", "note": "Its own record lists a doubt, and the adatom is only metastable on the surface. A rearranged structure has an adsorption energy of -1.52 eV in r²SCAN+rVV10.", "r²SCAN+rVV10": -1.105, "rev-vdW-DF2": -0.75, "PBEsol": -1.01, "HSE06+D3(BJ)": -1.045}, {"member": "Ga", "r²SCAN+rVV10": -2.081, "rev-vdW-DF2": -1.985, "PBEsol": -2.262, "HSE06+D3(BJ)": -2.04}, {"member": "Ge", "note": "Its own record lists a doubt.", "r²SCAN+rVV10": -2.594, "rev-vdW-DF2": -2.686, "PBEsol": -2.872, "HSE06+D3(BJ)": -2.592}, {"member": "Y", "note": "Its own record lists a doubt, and the adatom is only metastable on the surface. A rearranged structure has an adsorption energy of -5.00 eV in r²SCAN+rVV10.", "r²SCAN+rVV10": -4.864, "rev-vdW-DF2": -4.689, "PBEsol": -4.942, "HSE06+D3(BJ)": -4.847}, {"member": "Zr", "note": "Its own record lists a doubt, and the adatom is only metastable on the surface. A rearranged structure has an adsorption energy of -5.40 eV in r²SCAN+rVV10.", "r²SCAN+rVV10": -4.564, "rev-vdW-DF2": -5.078, "PBEsol": -5.535, "HSE06+D3(BJ)": -4.784}, {"member": "Nb", "note": "Its own record lists a doubt, and the adatom is only metastable on the surface. A rearranged structure has an adsorption energy of -4.99 eV in r²SCAN+rVV10.", "r²SCAN+rVV10": -3.732, "rev-vdW-DF2": -4.473, "PBEsol": -5.419, "HSE06+D3(BJ)": -3.696}, {"member": "Mo", "note": "Its own record lists a doubt, and the adatom is only metastable on the surface. A rearranged structure has an adsorption energy of -3.69 eV in r²SCAN+rVV10.", "r²SCAN+rVV10": -2.732, "rev-vdW-DF2": -3.809, "PBEsol": -3.909, "HSE06+D3(BJ)": -2.833}, {"member": "Ru", "note": "Its own record lists a doubt, and the adatom is only metastable on the surface. A rearranged structure has an adsorption energy of -4.90 eV in r²SCAN+rVV10.", "r²SCAN+rVV10": -3.97, "rev-vdW-DF2": -4.523, "PBEsol": -5.102, "HSE06+D3(BJ)": -3.459}, {"member": "Rh", "note": "Its own record lists a doubt, and the adatom is only metastable on the surface. A rearranged structure has an adsorption energy of -4.81 eV in r²SCAN+rVV10.", "r²SCAN+rVV10": -4.277, "rev-vdW-DF2": -4.668, "PBEsol": -5.333, "HSE06+D3(BJ)": -3.834}, {"member": "Pd", "note": "Its own record lists a doubt, and the adatom is only metastable on the surface. A rearranged structure has an adsorption energy of -3.89 eV in r²SCAN+rVV10.", "r²SCAN+rVV10": -3.771, "rev-vdW-DF2": -3.465, "PBEsol": -4.014, "HSE06+D3(BJ)": -3.261}, {"member": "Ag", "r²SCAN+rVV10": -1.956, "rev-vdW-DF2": -1.701, "PBEsol": -1.955, "HSE06+D3(BJ)": -1.785}, {"member": "In", "r²SCAN+rVV10": -2.117, "rev-vdW-DF2": -1.979, "PBEsol": -2.129, "HSE06+D3(BJ)": -2.115}, {"member": "Sb", "note": "Its own record lists a doubt.", "r²SCAN+rVV10": -2.023, "rev-vdW-DF2": -2.181, "PBEsol": -2.249, "HSE06+D3(BJ)": -2.14}, {"member": "Hf", "note": "Its own record lists a doubt, and the adatom is only metastable on the surface. A rearranged structure has an adsorption energy of -5.82 eV in r²SCAN+rVV10.", "r²SCAN+rVV10": -4.922, "rev-vdW-DF2": -4.918, "PBEsol": -5.483, "HSE06+D3(BJ)": -4.772}, {"member": "Ta", "note": "Its own record lists a doubt, and the adatom is only metastable on the surface.", "r²SCAN+rVV10": -5.671, "rev-vdW-DF2": -6.073, "PBEsol": -6.336, "HSE06+D3(BJ)": -5.388}, {"member": "W", "note": "Its own record lists a doubt, and the adatom is only metastable on the surface. A rearranged structure has an adsorption energy of -5.40 eV in r²SCAN+rVV10.", "r²SCAN+rVV10": -4.274, "PBEsol": -5.275, "HSE06+D3(BJ)": -4.113}, {"member": "Os", "note": "Its own record lists a doubt, and the adatom is only metastable on the surface. A rearranged structure has an adsorption energy of -5.18 eV in r²SCAN+rVV10.", "r²SCAN+rVV10": -3.944, "rev-vdW-DF2": -4.522, "PBEsol": -4.976, "HSE06+D3(BJ)": -3.532}, {"member": "Ir", "note": "Its own record lists a doubt, and the adatom is only metastable on the surface. A rearranged structure has an adsorption energy of -6.34 eV in r²SCAN+rVV10.", "r²SCAN+rVV10": -5.162, "rev-vdW-DF2": -5.483, "PBEsol": -6.233, "HSE06+D3(BJ)": -4.846}, {"member": "Pt", "note": "Its own record lists a doubt, and the adatom is only metastable on the surface. A rearranged structure has an adsorption energy of -5.65 eV in r²SCAN+rVV10.", "r²SCAN+rVV10": -5.062, "rev-vdW-DF2": -5.035, "PBEsol": -5.531, "HSE06+D3(BJ)": -4.708}, {"member": "Au", "note": "Its own record lists a doubt.", "r²SCAN+rVV10": -2.616, "rev-vdW-DF2": -2.367, "PBEsol": -2.597, "HSE06+D3(BJ)": -2.362}, {"member": "Pb", "r²SCAN+rVV10": -2.56, "rev-vdW-DF2": -2.674, "PBEsol": -2.753, "HSE06+D3(BJ)": -2.694}, {"member": "Bi", "note": "Its own record lists a doubt.", "r²SCAN+rVV10": -1.86, "rev-vdW-DF2": -2.112, "PBEsol": -2.141, "HSE06+D3(BJ)": -2.06}], "agreement": {"margin": 0.02, "all methods": {"on_each_member's_sign": {"agree": 42, "disagree": 0}, "on_each_pair's_order": {"agree": 733, "disagree": 118, "too_close_to_tell": 10}}, "PBEsol against r²SCAN+rVV10": {"on_each_member's_sign": {"agree": 42, "disagree": 0}, "on_each_pair's_order": {"agree": 788, "disagree": 59, "too_close_to_tell": 14}, "mean_difference": -0.491, "mean_absolute_difference_as_percent_of_the_mean_size": 16.1, "mean_absolute_difference_in_changes_between_members_as_percent_of_their_mean_size": 40.7}, "HSE06+D3(BJ) against r²SCAN+rVV10": {"on_each_member's_sign": {"agree": 42, "disagree": 0}, "on_each_pair's_order": {"agree": 786, "disagree": 56, "too_close_to_tell": 19}, "mean_difference": 0.183, "mean_absolute_difference_as_percent_of_the_mean_size": 7.0, "mean_absolute_difference_in_changes_between_members_as_percent_of_their_mean_size": 22.4}, "rev-vdW-DF2 against r²SCAN+rVV10": {"on_each_member's_sign": {"agree": 41, "disagree": 0}, "on_each_pair's_order": {"agree": 765, "disagree": 42, "too_close_to_tell": 13}, "mean_difference": -0.144, "mean_absolute_difference_as_percent_of_the_mean_size": 8.8, "mean_absolute_difference_in_changes_between_members_as_percent_of_their_mean_size": 29.5}}}]}